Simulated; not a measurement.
{"formula": "Zr3Cu4Zn4", "space_group": "C2/m", "property": "Bader charges", "method": {"name": "r²SCAN, with Bader's analysis of the density", "program": "our DFT code", "known_error": "In our tests on over 100 crystals, our DFT code's and VASP's mean charges of an element differed by 0.01 e in the median, and by about 0.3 e at most, in perchlorates, where our DFT code's match a calculation with all the electrons."}, "notes": ["Sites are numbered by element in the order of the structure's list, and are given only where an element's atoms differ by 0.05 e or more.", "A Bader charge is not an oxidation state: in a salt it's usually smaller, and in an alloy it also counts how the atoms share the space.", "Our own script averages the atoms' charges, and gives any maximum of the density on a bond between two like atoms of a non-metal or metalloid to those atoms.", "Electrons between the atoms, as in an electride, count as an atom's unless the density has a maximum there."], "structure": {"cell": {"a": 9.58, "b": 4.291, "c": 8.356, "beta": 95.44}, "sites": [["Zr", "2a", 0, 0, 0], ["Zr", "4i", 0.1871, 0, 0.7128], ["Cu", "4i", 0.3744, 0, 0.4833], ["Cu", "4i", 0.4829, 0, 0.7696], ["Zn", "4i", 0.1206, 0, 0.3443], ["Zn", "4i", 0.3086, 0, 0.0411]], "relaxed_in": "r²SCAN", "starting_structure": "a calculated one from the Alexandria database"}, "values": {"mean_charges_e": {"Zr": 1.44, "Cu": -0.62, "Zn": -0.45}, "charges_of_unlike_sites_e": {"Zr1": 1.38, "Zr2": 1.47, "Cu1": -0.51, "Cu2": -0.73, "Zn1": -0.32, "Zn2": -0.59}, "mean_basin_volumes_Å3": {"Zr": 15.0, "Cu": 15.3, "Zn": 16.2}}, "ground_state": {"method": "r²SCAN", "program": "our DFT code", "energy_above_hull_meV_per_atom": 77, "magnetic_order": "none"}, "run_times": {"this_property": ["Our DFT code, r²SCAN single point with Bader charges (11 atoms, 540 k-points): 25 s on 16 vCPUs (Intel Xeon)."]}}